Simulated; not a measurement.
{"formula": "C14H18F6N2O2", "space_group": "P-1", "property": "effective masses", "method": {"name": "r²SCAN+rVV10 without spin–orbit coupling or phonons, as the bare bands' conductivity masses, averaged over each edge's carriers at 300 K", "program": "The DFT code and BoltzTraP2 26.3.1"}, "notes": ["A carrier's mass is the harmonic mean over directions.", "The distance to the next band is the least at one k-point, among the states within 0.1 eV of the edge.", "A density-of-states mass gives the effective density of states at 300 K, and can lie under the conductivity mass where a band isn't parabolic.", "Coordinates of k are in the reciprocal axes of the conventional cell.", "The remaining notes are on the crystal's structure and ground state.", "In a crystal of molecules, the gap in r²SCAN+rVV10 was typically 35 to 45% narrower than by G₀W₀ in our tests."], "structure": {"cell": {"a": 6.483, "b": 6.689, "c": 9.236, "alpha": 100.49, "beta": 108.74, "gamma": 102.16}, "sites": [["C", "2i", 0.025, 0.5002, 0.0872], ["C", "2i", 0.1012, 0.9277, 0.6768], ["C", "2i", 0.1492, 0.5737, 0.7112], ["C", "2i", 0.1644, 0.3478, 0.1355], ["C", "2i", 0.199, 0.334, 0.3041], ["C", "2i", 0.1945, 0.5543, 0.8797], ["C", "2i", 0.3434, 0.9914, 0.6737], ["H", "2i", 0.0455, 0.4205, 0.6268], ["H", "2i", 0.0781, 0.1886, 0.0531], ["H", "2i", 0.1255, 0.6614, 0.162], ["H", "2i", 0.287, 0.2178, 0.3356], ["H", "2i", 0.2786, 0.4299, 0.894], ["H", "2i", 0.2953, 0.4894, 0.3888], ["H", "2i", 0.3117, 0.7036, 0.9643], ["H", "2i", 0.3067, 0.618, 0.691], ["H", "2i", 0.3315, 0.3993, 0.1284], ["O", "2i", -0.0008, 0.0624, 0.6755], ["N", "2i", 0.0212, 0.7276, 0.6804], ["F", "2i", 0.3675, 0.8628, 0.5546], ["F", "2i", 0.3951, 0.1887, 0.6595], ["F", "2i", 0.5013, 0.9882, 0.8109]], "relaxed_in": "r²SCAN+rVV10", "starting_structure": "a measured one from the Crystallography Open Database"}, "values": {"electron_mass_mₑ": 9.2, "electron_masses_by_direction_mₑ": {"at 8° from [01−1]": 4.0, "at 21° from [111]": 18, "at 4° from a": 46}, "electron_density_of_states_mass_mₑ": 11, "effective_density_of_conduction_states_at_300_K_per_cm3": 9.6e+20, "conduction_bottom_at": "near k = (0.24, −0.5, 0.08)", "distance_to_the_next_conduction_band_eV": 0.35, "hole_mass_mₑ": 9.1, "hole_masses_by_direction_mₑ": {"at 7° from c": 4.3, "at 17° from a": 14, "at 10° from the normal to the ac plane": 43}, "hole_density_of_states_mass_mₑ": 7.6, "effective_density_of_valence_states_at_300_K_per_cm3": 5.3e+20, "valence_top_at": "zone-boundary point k = (0.5, 0, 0)", "distance_to_the_next_valence_band_eV": 0.14}, "ground_state": {"method": "r²SCAN+rVV10", "program": "dft", "energy_above_hull_meV_per_atom": 253, "magnetic_order": "none"}, "notes_on_the_results": {"notes": ["The remaining notes are on the crystal's structure and ground state.", "Its volume ends 5% smaller than in the measured structure from which it began. The calculation leaves out thermal and zero-point expansion."], "on_the_method": {"known_error": "We have no test on crystals of molecules or on bands as narrow as its electrons' and holes', whose masses depend strongly on the functional, and whose real carriers often hop as small polarons."}}, "run_times": {"this_property": ["r²SCAN+rVV10 single point with band energies, 5 runs (42 atoms, 36 k-points): from 7 s (bands at 1 k-point) to 31 s (bands at 320 k-points) on 16 vCPUs (AMD EPYC), summing to 1.7 min.", "BoltzTraP2, band interpolation and Boltzmann transport (42 atoms, 4 bands, 350 irreducible k-points): 3 s on 4 vCPUs (AMD EPYC).", "Together these used 27 vCPU-minutes."]}}